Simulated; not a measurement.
{"formula": "C29H32N4O4", "space_group": "I-4", "property": "refractive index and optical absorption", "method": {"name": "r²SCAN+rVV10 by independent particles, moved to HSE06's gap, without excitons, local fields, phonons or spin–orbit coupling", "program": "dft", "known_error": "In our tests on three crystals of molecules or rare-gas atoms the refractive index was 6 to 9% too high, partly because their relaxed cells are denser than the measured ones."}, "notes": ["Local fields, which are strong in a molecule or a molecular ion, would lower the index most along its bonds, and can halve the birefringence, though they hardly changed a carbonate's.", "The onsets rest on HSE06's gap, which is too narrow in such crystals, and leave out excitons, which lower a real edge and so take back much of that error, or reverse it. In our two tests, that gap lay 0.3 and 0.4 eV above the measured edge of absorption.", "Coordinates of k are in the reciprocal axes of the conventional cell.", "The remaining notes are on the crystal's structure and ground state.", "In a crystal of molecules, the gap in r²SCAN+rVV10 was typically 35 to 45% narrower than by G₀W₀ in our tests."], "structure": {"cell": {"a": 12.533, "c": 8.123}, "sites": [["C", "2a", 0, 0, 0], ["C", "8g", -0.0023, 0.1012, 0.1045], ["C", "8g", 0.0539, 0.7242, 0.312], ["C", "8g", 0.0684, 0.649, 0.4364], ["C", "8g", 0.0994, 0.825, 0.3278], ["C", "8g", 0.1288, 0.6714, 0.577], ["C", "8g", 0.1601, 0.8484, 0.467], ["C", "8g", 0.1756, 0.7728, 0.5889], ["H", "8g", -0.0103, 0.1704, 0.0228], ["H", "8g", -0.005, 0.2963, 0.2067], ["H", "8g", 0.0211, 0.3751, 0.8175], ["H", "8g", 0.0301, 0.5719, 0.4249], ["H", "8g", 0.0719, 0.1086, 0.1747], ["H", "8g", 0.072, 0.1928, 0.5197], ["H", "8g", 0.1111, 0.2995, 0.7197], ["H", "8g", 0.2229, 0.7927, 0.6966], ["O", "8g", 0.0901, 0.9053, 0.2149], ["N", "8g", 0.0998, 0.3639, 0.7926]], "relaxed_in": "r²SCAN+rVV10", "starting_structure": "a measured one from the Crystallography Open Database"}, "values": {"refractive_index_at_long_wavelengths": 1.74, "electronic_permittivity": 3.02, "refractive_index_at_589_nm": 1.79, "refractive_index_at_589_nm_by_polarisation": {"across c": 1.75, "along c": 1.85}, "birefringence_at_long_wavelengths": 0.087, "birefringence_at_589_nm": 0.1, "abbe_number": 19, "onset_of_direct_absorption_at_1_per_μm_eV": 4.18, "onset_above_band_gap_eV": 0.02, "onset_of_direct_absorption_at_10_per_μm_eV": 4.19, "direct_absorption_at_589_nm_per_μm": 0, "efficiency_of_an_ideal_solar_cell_0.5_μm_thick_by_direct_absorption_percent": 0.0}, "ground_state": {"method": "r²SCAN+rVV10", "program": "dft", "energy_above_hull_meV_per_atom": 192, "magnetic_order": "none"}, "notes_on_the_results": {"notes": ["Every transition is moved up by 0.82 eV, which makes the least direct gap 4.18 eV, as in HSE06. The band gap in HSE06 is 4.15 eV, and without phonons nothing is absorbed between the two.", "The transition across r²SCAN+rVV10's least direct gap, at the zone-boundary point k = (0.5, 0.5, 0.5), is weak: its Kane energy 2|p|²/m is 0.29 eV, as a mean over polarisations (0.43 across c and 0.00 along c). The first transition at that point whose mean Kane energy is 1 eV or more lies 0.94 eV higher. But absorption is strong just above that gap, so the transition across the least direct gap doesn't describe the edge.", "Up to 11 eV, the mean ε₂, smoothed by 0.1 eV, has 5 peaks, of which the lowest in energy and the most prominent are 3.4 at 4.4 eV, 4.7 at 5.2 eV, 4.2 at 6.1 eV and 2.7 at 6.9 eV."]}, "run_times": {"this_property": ["HSE06 single point with band energies (69 atoms, 3×3×3 k-mesh, bands at 5 k-points): 2.4 min on 16 vCPUs (Intel Xeon).", "r²SCAN+rVV10 single point with independent-particle optics (69 atoms, 32 k-points, 16-point k-mesh for the optics, 256 bands, k·p interpolation between the k-points): 66 s on 16 vCPUs (Intel Xeon).", "r²SCAN+rVV10 single point with independent-particle optics (69 atoms, 32 k-points, 1 k-point for the optics, 95 empty bands): 49 s on 16 vCPUs (Intel Xeon).", "Together these used 69 vCPU-minutes."]}}